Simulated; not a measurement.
{"material": "amorphous Si₃N₄", "defect": "Cu in place of Si", "method": "These results are calculated by density functional theory, in the hybrid HSE06 unless a key names another functional. The film is modelled by 6 periodic cells, with no surface, which were chosen from 32 for a low energy, a wide gap and few dangling bonds. First learned NEP potentials quenched them from the melt at about 20 K/ps and a chosen density, with springs against gas molecules, and the learned PET-MAD-S 1.6 annealed those. r²SCAN then aged each by keeping whichever of over 100 local disturbances lowered it, and r²SCAN+rVV10 relaxed it to zero stress. Plain r²SCAN then relaxed its atoms once more. Each site is a random Si atom of a cell. The film only relaxes about the defect, and isn't melted or annealed with it, so an impurity that was there during growth may be bonded otherwise. Our plane-wave PAW DFT code relaxed each charge at fixed volume and spin, first in r²SCAN (500 eV) from distorted starts and from the neighbouring charges' structures, and then in HSE06 (450 eV) from the best of those, at Γ. Spin–orbit coupling and zero-point motion are left out. Charged cells have Kumagai and Oba's correction, and vertical levels that of Gake et al., both in our own code, with the film's dielectric constants from perturbation theory in r²SCAN, at Γ in one to three of its cells. A carrier that is trapped away from the defect gets a point charge of its own, even in a neutral cell. Where such a neutral has one pair and no spin, the defect's point charge is shifted by the dipole of the ions' moves. With a distant carrier the correction is rough, and can be off by more than the error stated below.", "known_error": "In our tests, mostly on vacancies, H and main-group guests in oxides and nitrides, a site's thermodynamic level in HSE06 moved by 0.05 eV in VASP at the same structures (root mean square), by 0.2 in a cell four times as large, and by 0.2 with 60% more starts, which moved a mean of six sites by 0.1. Most hardly moved, and a few by 1 eV or more. Those starts moved HSE06's vertical levels by 0.4 eV, and formation energies in both HSE06 and r²SCAN by 0.2, apart from two sites in Si₃N₄. Where we compared them, HSE06's gaps of such cells lay from about 1.5 eV under measured ones (SiO₂ and AlN) to about 1 over (Nb₂O₅), so whether a level near an edge is in a real film's gap isn't settled.", "check_against_measurements": "We found no measured level of an identified defect in an amorphous nitride. In HSE06, eleven vertical levels in amorphous oxides were 0.9 eV from measured absorption, photoemission and detrapping energies (root mean square), which misses our bar of 0.6, though an absorption also has the attraction that these leave out. The error in a change was 1.2 eV, against 2.1 for predicting none. HSE06's thermodynamic levels in two silicate glasses failed against redox potentials in melts: under 80% of pairs were in order, and changes were worse than predicting none. A melt compensates each charge and these cells don't, and the errors follow the defect's charge, by about 1 eV for each unit.", "definitions": "A level is the Fermi level at which two relaxed charges are equal in energy, whatever barrier lies between them. A vertical level keeps the atoms of its first charge, and has no attraction between electron and hole. Each method's edges are its own highest filled and lowest empty levels of the same cell with nothing added. They can be tail states, and they and the film's own traps can lie on the miscoordinated atoms that a fast quench leaves. U is the level at which a charge gains an electron less that at which it loses one. It is given only at sites where every carrier is on or beside the defect, and the spin on the Cu changes in both steps with no bond between anions made or broken, so its mean needn't be the difference of the mean levels. A carrier counts as spread if under about half of it lies in a sphere of 15 atoms' volume. So small a cell can't hold a shallow, hydrogen-like state. A state with no unpaired electron is spin-restricted. Some vertical levels' final states were also tried with two unpaired electrons, of parallel or opposed spins, and the lowest that is on or beside the defect counts. Each method has its own state of each charge, which is the lowest that it found before any correction, except that one with a spread carrier has to be 0.7 eV lower to count, and one with a carrier trapped elsewhere 0.5 eV. Charges that weren't tried can be lower, as the film itself can trap further carriers. A bond is any contact within 0.45 Å of the covalent radii's sum that no third atom bridges at over 80°. But two cations, or two anions, that have two N or O neighbours in common count as bonded only if they share a filled orbital near the gap. Formation energies have the Fermi level at the method's own valence edge, and exchange atoms with fcc Cu and Si. They leave out what the glass itself gained, where undoing the defect shows a gain. If the Cu held all the change, its formal valence would be the charge plus 4. An atom's spin or share is that in its Voronoi cell. Where a state lists contacts between the film's cations, two that have an N or O neighbour in common appear only if they share a filled orbital near the gap. A real bond can be missing from that list.", "charges_tried": ["0", "−1", "−2", "−3"], "site": "5 of 6", "place_angstrom": [3.59, 2.8, 2.58], "bonds_of_the_Si_that_was_there_in_r2scan": "N at 1.72, N at 1.73, N at 1.73, N at 1.76 Å", "the_host_cells_atoms_by_number_of_bonds_in_r2scan": {"N": {"3": 62, "4": 2}, "Si": {"4": 46, "5": 2}}, "structure_before_relaxing_made_from_the_r2scan_host": {"lattice_angstrom": [[10.525, -0.231, 0.111], [-0.231, 10.888, -0.115], [0.111, -0.115, 10.634]], "positions_angstrom": {"N1": [6.14, 2.13, 5.63], "N2": [4.15, 8.65, 9.41], "N3": [0.0, 9.87, 6.11], "N4": [9.1, 1.1, 1.69], "N5": [2.66, 4.14, 2.03], "N6": [0.7, 3.73, 5.88], "N7": [0.6, 5.98, 2.21], "N8": [2.1, 9.37, 7.78], "N9": [10.3, 8.04, 4.06], "N10": [5.44, 8.87, 4.57], "N11": [0.12, 5.37, 7.87], "N12": [2.52, 6.54, 8.42], "N13": [10.25, 6.74, 10.46], "N14": [2.95, 8.1, 3.12], "N15": [2.86, 10.4, 5.28], "N16": [4.92, 2.4, 8.09], "N17": [0.61, 7.28, 6.35], "N18": [9.26, -0.08, 9.71], "N19": [9.66, 2.34, 9.97], "N20": [4.09, 3.38, 10.2], "N21": [3.01, 10.22, 1.38], "N22": [3.93, 6.18, 0.25], "N23": [1.98, 7.76, 0.43], "N24": [7.97, 9.68, 3.12], "N25": [8.22, 8.2, 5.68], "N26": [0.35, 0.19, 3.72], "N27": [6.12, 10.61, 1.55], "N28": [1.26, 1.12, 6.49], "N29": [5.15, 4.62, 6.05], "N30": [10.47, 2.83, 3.38], "N31": [7.03, 5.16, 3.85], "N32": [1.1, 1.26, 0.99], "N33": [8.49, 5.02, 9.68], "N34": [3.44, 2.35, 5.84], "N35": [2.41, 1.85, 3.49], "N36": [1.78, 5.57, 4.56], "N37": [8.13, 8.81, 0.47], "N38": [6.83, 9.54, 8.66], "N39": [6.42, 5.4, 0.99], "N40": [5.69, 7.95, 1.97], "N41": [5.95, 7.3, 7.39], "N42": [8.55, 3.98, 1.61], "N43": [3.24, 7.78, 5.89], "N44": [8.38, 3.35, 5.62], "N45": [6.32, 7.19, 10.03], "N46": [8.67, 6.76, 2.26], "N47": [4.72, 10.14, 7.23], "N48": [7.15, 2.58, 10.06], "N49": [4.84, 0.74, 3.73], "N50": [4.03, 1.66, 1.36], "N51": [7.44, 1.88, 3.26], "N52": [3.21, 0.65, 9.47], "N53": [7.64, 5.71, 6.67], "N54": [7.04, 10.66, 5.75], "N55": [5.97, 4.81, 8.76], "N56": [2.23, 3.36, 8.13], "N57": [9.67, 5.49, 4.77], "N58": [7.55, 1.21, 7.78], "N59": [4.93, 3.42, 3.47], "N60": [4.44, 6.27, 3.86], "N61": [1.66, 4.91, 10.36], "N62": [8.75, 7.65, 8.43], "N63": [0.15, 9.09, 1.59], "N64": [9.34, 1.27, 5.51], "Si65": [6.0, 5.54, 7.22], "Si66": [1.6, 10.38, 6.49], "Si67": [8.34, 9.19, 9.41], "Si68": [9.95, 9.41, 3.14], "Si69": [3.11, 4.68, 0.42], "Si70": [2.07, 8.8, 1.75], "Si71": [3.39, 1.04, 4.69], "Si72": [2.76, 0.76, 0.57], "Si73": [5.68, 3.25, 9.38], "Si74": [6.94, 5.61, 9.91], "Si75": [6.44, 10.62, 7.35], "Si76": [1.4, 4.75, 3.05], "Si77": [4.68, 0.23, 2.08], "Si78": [8.56, 3.54, 10.53], "Si79": [7.62, 5.35, 2.2], "Si80": [7.73, 0.42, 2.46], "Si81": [8.31, 1.43, 9.26], "Si82": [0.03, 0.45, 5.46], "Si83": [3.52, 10.02, 8.53], "Si84": [10.05, 1.04, 0.24], "Si85": [0.92, 6.4, 0.55], "Si86": [4.72, 7.88, 3.34], "Si87": [3.43, 2.38, 8.95], "Si88": [5.4, 6.75, 0.8], "Si89": [5.9, 2.08, 3.99], "Si90": [7.67, 7.37, 7.05], "Si91": [4.92, 2.91, 6.47], "Si92": [7.75, 1.63, 6.09], "Si93": [7.14, 9.31, 4.81], "Si94": [3.21, 7.25, 9.87], "Si95": [9.61, 6.15, 8.97], "Si96": [9.91, 2.84, 5.18], "Si97": [9.41, 7.81, 1.01], "Si98": [4.15, 9.3, 5.74], "Si99": [8.1, 4.95, 5.23], "Si100": [0.47, 5.53, 5.91], "Si101": [5.34, 4.91, 4.3], "Si102": [8.87, 2.61, 2.54], "Si103": [2.08, 7.7, 7.17], "Si104": [0.91, 1.52, 2.78], "Si105": [9.96, 6.51, 3.39], "Si106": [2.89, 6.87, 4.43], "Si107": [6.92, 9.07, 1.65], "Si108": [1.61, 4.97, 8.63], "Si109": [10.02, 8.13, 5.72], "Si110": [5.72, 8.21, 8.82], "Si111": [1.89, 2.71, 6.55], "Cu112": [3.59, 2.8, 2.58]}}, "gap_in_hse06_ev": 4.1, "gap_in_r2scan_ev": 3.12, "levels": [{"charges": "0/−1", "above_valence_edge_in_hse06_ev": 0.79, "below_conduction_edge_in_hse06_ev": 3.32, "above_valence_edge_in_r2scan_ev": 0.38}, {"charges": "−1/−2", "above_valence_edge_in_hse06_ev": 1.62, "below_conduction_edge_in_hse06_ev": 2.49, "above_valence_edge_in_r2scan_ev": 1.33, "notes_on_hse06": ["Here the spin changes on the atoms beside the Cu, and hardly on the Cu itself."]}, {"charges": "−2/−3", "above_valence_edge_in_hse06_ev": 3.08, "below_conduction_edge_in_hse06_ev": 1.02, "above_valence_edge_in_r2scan_ev": 2.17}], "vertical_levels": [{"from_charge": "0", "to_charge": "−1", "above_valence_edge_in_hse06_ev": 1.68, "below_conduction_edge_in_hse06_ev": 2.42}, {"from_charge": "−1", "to_charge": "−2", "above_valence_edge_in_hse06_ev": 2.48, "below_conduction_edge_in_hse06_ev": 1.63}, {"from_charge": "−2", "to_charge": "−1", "above_valence_edge_in_hse06_ev": 0.95, "below_conduction_edge_in_hse06_ev": 3.15}, {"from_charge": "−2", "to_charge": "−3", "above_valence_edge_in_hse06_ev": 4.21, "below_conduction_edge_in_hse06_ev": -0.1, "notes_on_hse06": ["Here it lies within the conduction band."]}, {"from_charge": "−3", "to_charge": "−2", "above_valence_edge_in_hse06_ev": 1.58, "below_conduction_edge_in_hse06_ev": 2.52}], "states_in_hse06": [{"charge": "0", "unpaired_electrons": 1, "carriers": "on or beside the defect", "lowest_of_the_charges_tried_at_fermi_levels": "below 0.79 eV", "formation_energy_in_r2scan_ev": 7.03, "bonds_of_the_added_Cu": "N at 1.86, N at 1.87, N at 1.90, N at 2.03, N at 2.09 Å", "atoms_with_most_spin": [{"atom": "N50", "spin": 0.65, "from_the_added_atom_angstrom": 2.1, "bonds": "Si at 1.73, Si at 1.74, Cu at 2.09 Å"}, {"atom": "N20", "spin": 0.12, "from_the_added_atom_angstrom": 3.3, "bonds": "Si at 1.72, Si at 1.74, Si at 1.80 Å"}], "other_minima": [{"uncorrected_energy_over_this_in_hse06_ev": -0.03, "unpaired_electrons": 3, "carriers": "some trapped elsewhere in the film"}], "unpaired_electrons_tried_in_either_method": [1, 3], "starts": {"HSE06": 6, "r²SCAN": 18}, "largest_force_ev_per_angstrom": 0.036, "relaxed_positions_of_atoms_that_moved_over_0.15_angstrom": {"N5": [2.8, 4.24, 2.13], "N26": [0.18, 0.18, 3.73], "N30": [10.3, 2.69, 3.39], "N31": [7.1, 5.35, 3.89], "N34": [3.4, 2.47, 5.73], "N35": [2.24, 1.68, 3.42], "N49": [4.65, 1.1, 3.51], "N50": [4.0, 1.61, 1.11], "N59": [5.24, 3.64, 3.37], "N64": [9.36, 1.32, 5.71], "Si71": [3.24, 1.1, 4.65], "Si76": [1.68, 5.0, 3.09], "Si77": [4.66, 0.23, 1.93], "Si104": [0.74, 1.5, 2.74], "Cu112": [3.69, 2.76, 2.83]}}, {"charge": "−1", "unpaired_electrons": 2, "carriers": "on or beside the defect", "lowest_of_the_charges_tried_at_fermi_levels": "above 0.79 eV and below 1.62 eV", "formation_energy_in_r2scan_ev": 7.41, "correction_included_in_hse06_ev": 0.2, "bonds_of_the_added_Cu": "N at 1.88, N at 1.91, N at 1.94, N at 1.97, N at 2.35 Å", "atoms_with_most_spin": [{"atom": "Cu112", "spin": 0.78}, {"atom": "N50", "spin": 0.48, "from_the_added_atom_angstrom": 2.0, "bonds": "Si at 1.72, Si at 1.73, Cu at 1.97 Å"}, {"atom": "N49", "spin": 0.19, "from_the_added_atom_angstrom": 2.4, "bonds": "Si at 1.74, Si at 1.75, Si at 1.78, Cu at 2.35 Å"}, {"atom": "N35", "spin": 0.15, "from_the_added_atom_angstrom": 1.9, "bonds": "Si at 1.65, Si at 1.69, Cu at 1.94 Å"}], "other_minima": [{"uncorrected_energy_over_this_in_hse06_ev": 0.39, "unpaired_electrons": 0}], "unpaired_electrons_tried_in_either_method": [0, 2], "starts": {"HSE06": 2, "r²SCAN": 15}, "largest_force_ev_per_angstrom": 0.027, "relaxed_positions_of_atoms_that_moved_over_0.15_angstrom": {"N5": [2.8, 4.35, 2.06], "N26": [0.18, 0.17, 3.74], "N30": [10.29, 2.66, 3.39], "N31": [7.1, 5.36, 3.89], "N35": [2.27, 1.68, 3.41], "N49": [4.75, 0.88, 3.6], "N50": [4.05, 1.57, 1.17], "N59": [5.2, 3.58, 3.47], "N64": [9.35, 1.32, 5.71], "Si76": [1.72, 5.07, 3.05], "Cu112": [3.7, 2.78, 2.68]}}, {"charge": "−2", "unpaired_electrons": 1, "carriers": "on or beside the defect", "lowest_of_the_charges_tried_at_fermi_levels": "above 1.62 eV and below 3.08 eV", "formation_energy_in_r2scan_ev": 8.74, "correction_included_in_hse06_ev": 0.79, "bonds_of_the_added_Cu": "N at 1.91, N at 1.93, N at 1.96, N at 1.97 Å", "atoms_with_most_spin": [{"atom": "Cu112", "spin": 0.68}], "unpaired_electrons_tried_in_either_method": [1], "starts": {"HSE06": 1, "r²SCAN": 14}, "largest_force_ev_per_angstrom": 0.017, "relaxed_positions_of_atoms_that_moved_over_0.15_angstrom": {"N5": [2.81, 4.52, 2.05], "N30": [10.3, 2.65, 3.39], "N31": [7.09, 5.33, 3.88], "N35": [2.32, 1.73, 3.41], "N36": [1.85, 5.69, 4.64], "N50": [4.14, 1.51, 1.16], "N59": [5.17, 3.51, 3.48], "N64": [9.36, 1.32, 5.69], "Si76": [1.71, 5.13, 3.04], "Si106": [2.98, 6.94, 4.54]}}, {"charge": "−3", "unpaired_electrons": 0, "carriers": "on or beside the defect", "lowest_of_the_charges_tried_at_fermi_levels": "above 3.08 eV", "formation_energy_in_r2scan_ev": 10.91, "correction_included_in_hse06_ev": 1.8, "bonds_of_the_added_Cu": "N at 1.89, N at 1.89, N at 2.15, N at 2.20 Å", "other_minima": [{"uncorrected_energy_over_this_in_hse06_ev": 0.75, "unpaired_electrons": 2, "carriers": "some trapped elsewhere in the film"}], "unpaired_electrons_tried_in_either_method": [0, 2], "starts": {"HSE06": 2, "r²SCAN": 15}, "largest_force_ev_per_angstrom": 0.022, "relaxed_positions_of_atoms_that_moved_over_0.15_angstrom": {"N4": [8.94, 1.05, 1.61], "N5": [3.12, 4.85, 1.99], "N22": [4.06, 6.25, -0.04], "N26": [0.14, 0.13, 3.75], "N30": [10.21, 2.61, 3.4], "N35": [2.19, 1.68, 3.57], "N36": [1.87, 5.71, 4.64], "N59": [5.02, 3.52, 3.55], "N60": [4.53, 6.37, 4.04], "N64": [9.35, 1.31, 5.71], "Si69": [3.25, 4.77, 0.34], "Si76": [1.86, 5.01, 3.04], "Si102": [8.74, 2.52, 2.55], "Si104": [0.75, 1.48, 2.81], "Si106": [2.99, 6.97, 4.55], "Cu112": [3.09, 3.09, 2.69]}}]}